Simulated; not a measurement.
{"formula": "TiV2W", "space_group": "F-43m", "property": "optical response and colour of a metal", "method": {"name": "r²SCAN", "program": "dft", "known_error": "In our tests on 21 metals, its reflectance near 633 nm missed the measured one by 4 percentage points in the median, but by 19 to 28 in copper, TiN and AuAl₂, and in an earlier test by 38 in VN."}, "notes": ["The spectrum is that of independent particles, without local fields or spin–orbit coupling. The free electrons' damping isn't calculated, but taken as 0.1 eV. The transitions between bands are smeared by 0.1 eV, and their lifetimes, which would smooth peaks and dips, are left out.", "A reflectance is a flat surface's at normal incidence, and the colour is that of its mirror reflection in daylight. They and ε are means over polarisations. The film is free-standing and has that mean ε, and the sunlight is AM1.5G. The sphere is far smaller than the wavelength, and a value for a range is a mean over photon energy.", "These are the figures of the magnetic order that is given, and can change much with that order. The plasma energy and colour can be far off if the moments are false. Its magnetic order, with its orbitals, has less symmetry than the structure, and so adds to any difference between polarisations. Domains, or warmth, would average that part out.", "The lowest plasmon is taken as the first energy at which ε₁ rises through zero with an ε₂ under 2, or under 5 if that zero is sharp. The strongest peak of energy loss can lie far higher. Over 8 eV ε₁ often grazes zero, so the plasmon can be many eV wide, and another zero could have counted. Its energy hasn't been tested against measurement.", "The remaining notes are on the crystal's structure and ground state.", "r²SCAN can give a metal moments that are too large, or that the real one lacks, and can choose the wrong order.", "r²SCAN's large moments on V made several metals' volumes over 5% too large in our tests."], "caution": "The crystal's structure or ground state is in some doubt; see the notes after the results.", "structure": {"cell": {"a": 6.21}, "sites": [["Ti", "4a", 0, 0, 0], ["V", "4b", 0.5, 0.5, 0.5], ["V", "4c", 0.25, 0.25, 0.25], ["W", "4d", 0.75, 0.75, 0.75]], "relaxed_in": "r²SCAN", "starting_structure": "a calculated one from the Open Quantum Materials Database"}, "values": {"unscreened_plasma_energy_of_free_electrons_eV": 4.42, "polarisation_of_plasmon_and_onset": "in the direction in which the crystal conducts best", "lowest_plasmon_eV": 10.39, "interband_onset_eV": null, "reflectance_percent": {"450 nm": 53, "550 nm": 54, "633 nm": 55, "650 nm": 55}, "permittivity_at_633_nm": {"ε1": 1.6, "ε2": 23}, "interband_ε2": {"0.5 eV": 75, "0.75 eV": 61, "1 eV": 61, "1.25 eV": 37, "1.5 eV": 23, "2 eV": 23, "3 eV": 19, "5 eV": 13}, "colour_CIELAB": {"L*": 78, "a*": 1, "b*": 1, "C*": 1}, "sunlight_absorbed_by_an_opaque_piece_percent": 38, "daylight_through_a_10_nm_film_percent": 20, "width_of_hyperbolic_range_eV": null, "absorption_of_a_small_sphere_in_water_um2_per_um3": {"400 to 700 nm": 12, "700 to 1350 nm": 4.7}, "mean_interband_ε2_from_800_to_2500_nm": 49}, "ground_state": {"method": "r²SCAN", "program": "dft", "energy_above_hull_meV_per_atom": 56, "magnetic_order": "antiferromagnetic"}, "notes_on_the_results": {"notes": ["The free electrons' plasma energy is 4.42 eV (4.9 at 55° from c, 4.1 at 45° from b and 4.1 at 35° from a). The plasmon is given for light polarised in the direction in which the crystal conducts best. That polarisation's ε₁ first rises through zero at 2.34 eV, but with an ε₂ of 19 that is too damped to count as a plasmon. The lowest zero that is sharp, or has little loss, is the plasmon at 10.39 eV.", "Up to 8 eV, the mean ε₂ of the transitions between bands has a local peak of 23 at 4.2 eV. For light polarised in the direction in which the crystal conducts best, the ε₂ of the transitions between bands is already over 1 at 0.3 eV, the lowest energy that is looked at, so no onset is given. A clear window, in which it stays under 1 just above the plasmon, is looked for only where the plasmon lies under 5 eV.", "At 633 nm, by axis, ε is −0.28 + 23i at 55° from a, 2.6 + 23i at 35° from c and 2.6 + 23i at 45° from a.", "The absorption of a small sphere of it in water has no strong, clear peak between 0.5 and 5 eV, but rises to 32 μm² per μm³ by 5 eV. The sphere's plasmon needs ε₁ near −3.5 and a small ε₂.", "From 1.73 eV to 2.33 eV, ε₁ is negative for one polarisation and positive for another. But to count as hyperbolic it has to be larger in size than ε₂ in both, and no such range is 0.05 eV wide. Within that stretch it comes nearest at 1.78 eV, where ε is −1.9 + 22i at 55° from a and 1.8 + 21i at 35° from b.", "The order of its spins splits polarisations that the structure makes alike, so its contrast between polarisations and any hyperbolic range may owe something to that order, and aren't given as values.", "The remaining notes are on the crystal's structure and ground state.", "Another structure of this formula, one built by analogy with a form of TiWMn₂, in space group Fm-3m, lies 32 meV per atom below the crystal.", "In its magnetic order, a distortion strains the crystal by up to 1.0% and shifts atoms by up to 0.01 Å, which is averaged out in the structure that is given."]}, "run_times": {"this_property": ["r²SCAN single point with independent-particle optics (8 atoms, 864 k-points, 130 bands, k·p interpolation between the k-points, spin-polarised): 78 s on 16 vCPUs (Intel Xeon)."]}}